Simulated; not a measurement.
{"formula": "LiInZrS4", "space_group": "Imma", "property": "band gap", "method": {"name": "HSE06, without phonons or spin–orbit coupling, but for the values that name the coupling", "program": "dft", "known_error": "In our tests on 150 semiconductors to which it gave 1 to 4 eV, HSE06 missed the measured gap by 0.3 eV on average, and was up to about 1 eV too narrow in ionic ones."}, "notes": ["Coordinates of k are in the reciprocal axes of the conventional cell."], "structure": {"cell": {"a": 7.483, "b": 7.553, "c": 10.925}, "sites": [["Li", "4e", 0, 0.25, 0.6202], ["In", "4a", 0, 0, 0], ["Zr", "4c", 0.25, 0.25, 0.25], ["S", "8h", 0, 0.0161, 0.2498], ["S", "8i", 0.2371, 0.25, 0.0121]], "relaxed_in": "r²SCAN", "starting_structure": "a calculated one from the Alexandria database"}, "values": {"band_gap_eV": 2.07, "gap_type": "indirect", "valence_top_at": "zone-boundary point k = (0, 0, 1)", "conduction_bottom_at": "Γ", "least_direct_gap_eV": 2.14, "least_direct_gap_at": "Γ", "band_gap_with_spin_orbit_eV": 2.07}, "ground_state": {"method": "r²SCAN", "program": "dft", "energy_above_hull_meV_per_atom": 26, "band_gap_eV": 1.61, "magnetic_order": "none"}, "notes_on_the_results": {"notes": ["Spin–orbit coupling doesn't change the gap in r²SCAN on this structure, and so is taken not to change HSE06's."]}, "run_times": {"this_property": ["HSE06 single point with band energies (14 atoms, 3×3×3 k-mesh, bands at 8 k-points): 32 s on 16 vCPUs (Intel Xeon).", "r²SCAN+SOC single point with band energies (14 atoms, 3×3×3 k-mesh, with a search for the band edges over many further k-points): 16 s on 16 vCPUs (Intel Xeon).", "Together these used 13 vCPU-minutes.", "Of these, the runs added for a study of the band edges with spin–orbit coupling (methods run: r²SCAN+SOC) used 4.3 vCPU-minutes.", "A calculation may also rest on runs that weren't added for it."]}}